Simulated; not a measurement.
{"formula": "Ca3Bi2", "space_group": "P-3m1", "property": "electronic permittivity and Born charges", "method": {"name": "HSE06 perturbation theory, with the ions held, on the structure from r²SCAN+rVV10", "program": "dft", "known_error": "In our tests of HSE06 on 19 crystals without moments, the electronic permittivity was typically 2% from the measured one, and at worst 35% too low."}, "notes": ["The indices and the reflectance, at normal incidence, hold well below the gap and above the vibrations, and the polarisability is by Clausius and Mossotti's relation. A single permittivity is a mean over directions, and the single index and the reflectance follow from the mean electronic permittivity. The principal indices are listed lowest first, and the birefringence is their spread.", "Tensors have x along a and y in the plane of a and b, and a Born tensor is that of the atom at its site's listed position, with a row for each direction of the field. An element's sites are numbered in the structure's order.", "The structure's stability wasn't tested in HSE06.", "The values leave out spin–orbit coupling.", "The remaining notes are on the crystal's structure and ground state.", "Without spin–orbit coupling, the gap in r²SCAN+rVV10 of a compound of Pb, Bi or Po can be far wider than the real one, as it is in PbTe and Bi₂Te₃.", "With spin–orbit coupling a gap in r²SCAN+rVV10 is usually too narrow, so it needn't be nearer the real one than the gap without."], "caution": "Some of these results are doubtful; see the notes after them.", "values": {"electronic_permittivity": 8.98, "refractive_index": 3.0, "principal_refractive_indices": [2.925, 2.925, 3.133], "birefringence": 0.207, "reflectance_below_the_gap": 0.249, "electronic_polarisability_Å3_per_formula_unit": 30.4, "electronic_permittivity_tensor": [[8.56, 0, 0], [0, 8.56, 0], [0, 0, 9.81]], "born_charges_e": [{"site": "Ca1", "mean": 2.18, "tensor": [[2.62, 0, 0], [0, 2.62, 0], [0, 0, 1.3]]}, {"site": "Ca2", "mean": 1.87, "tensor": [[1.68, 0, 0], [0, 1.68, 0], [0, 0, 2.26]]}, {"site": "Bi", "mean": -2.96, "tensor": [[-2.99, 0, 0], [0, -2.99, 0], [0, 0, -2.91]]}]}, "structure": {"cell": {"a": 5.206, "c": 7.456}, "sites": [["Ca", "1a", 0, 0, 0], ["Ca", "2d", "1/3", "2/3", 0.3376], ["Bi", "2d", "1/3", "2/3", 0.7802]], "relaxed_in": "r²SCAN+rVV10", "starting_structure": "a calculated one from the Open Quantum Materials Database"}, "ground_state": {"method": "r²SCAN+rVV10", "program": "dft", "energy_above_hull_meV_per_atom": 27, "magnetic_order": "none"}, "notes_on_the_results": {"notes": ["Where the gap without exact exchange is narrow or closed, as it is here, HSE06's electronic permittivity can be far off.", "The remaining notes are on the crystal's structure and ground state.", "The crystal lies 27 meV per atom above another structure of this formula, one from our own calculations in space group Pnma."]}, "run_times": {"this_property": ["HSE06 single point (5 atoms, 75 k-points): 19 s on 16 vCPUs (AMD EPYC).", "HSE06 DFPT permittivity and Born charges with their ground state (5 atoms, 75 k-points, 1,152-point non-uniform k-mesh for the field's response in a reduced basis, 18-point k-mesh for the exact exchange in that response): 6.6 min on 32 vCPUs (Intel Xeon).", "Together these used 3.6 vCPU-hours."]}}